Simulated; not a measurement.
{"formula": "Al2SiO5", "space_group": "Pnnm", "property": "point defect", "of": {"defect": "interstitial O"}, "method": {"name": "r²SCAN supercell at one k-point, searched from several starting structures in PBEsol, relaxed in VASP, given its energies by single points in our DFT code, corrected for its size, and set against HSE06's band edges", "program": "VASP 6.6.1 for the supercells' structures, with our DFT code for their energies, our DFT code for the band edges and the permittivity, and pydefect 0.10.1 for the correction", "known_error": "This sort of defect wasn't checked systematically, but donors' levels deeper than 0.1 eV were 0.4 eV from measured ones on average, and anion vacancies' 0.6 eV; formation energies were 0.5 eV off for Schottky and Frenkel pairs, nearly all in halides, and a like calculation of neutral oxygen vacancies was 0.8 eV off. All those tests but the oxygen vacancies' had VASP's energies for the supercells, and not our DFT code's. The cells weren't relaxed again in our DFT code, which would usually change the energies only slightly. A capture's relaxation and emission peak are more sensitive to that."}, "notes": ["Charges from +2 to −2 were calculated, in a supercell of 64 atoms whose images lie 9.6 Å apart. There, at one mean-value k-point, away from Γ, VASP relaxed 20 defect structures with PBEsol, and then, with r²SCAN, the best at each charge that the defect held. A relaxation stops, often at its first step in the second functional, once it is predicted to gain under 4 meV more in the first or 8 meV in the second, and that gain is counted. One that runs out of steps may have up to 50 meV left. The size correction (after Kumagai and Oba) uses a static permittivity of 5.4 to 8.6 by axis.", "The remaining notes are on the crystal's structure and ground state.", "The gap in r²SCAN is typically 20 to 30% too narrow, by our tests."], "caution": "Some of these results are doubtful; see the notes after them.", "values": {"host_band_gap_eV": 6.83, "stable_charges": [2, 1, 0, -1, -2], "transition_levels": [{"charges": "+2/+1", "above_valence_band_eV": 0.27, "below_conduction_band_eV": 6.56}, {"charges": "+1/0", "above_valence_band_eV": 1.31, "below_conduction_band_eV": 5.51}, {"charges": "0/-1", "above_valence_band_eV": 2.35, "below_conduction_band_eV": 4.48}, {"charges": "-1/-2", "above_valence_band_eV": 3.89, "below_conduction_band_eV": 2.93}], "formation_energy_with_fermi_level_at_valence_band_top_eV": {"+2": 1.8, "+1": 2.07, "0": 3.38, "-1": 5.72, "-2": 9.62}, "formation_energy_with_fermi_level_in_mid_gap_eV": 2.31, "growth_for_these_energies": {"favours_the_defect": "most", "chemical_potentials_from_elements_at_0_K_eV": {"O": -1.1}, "in_equilibrium_with": ["O₂ gas at 1000 K and 1 bar"]}, "opposite_growth": {"chemical_potentials_from_elements_at_0_K_eV": {"O": -4.55}, "in_equilibrium_with": ["elemental Si", "solid Al₂O₃ from the Materials Project"], "adds_to_formation_energy_eV": 3.45}, "unpaired_electrons": {"+2": 0, "+1": 1, "0": 0, "-1": 1, "-2": 0}, "capture_of_a_carrier": {"charge_before": -2, "captures": "hole", "zero_phonon_line_eV": 3.89, "relaxation_energy_eV": null, "mean_phonon_energy_meV": null, "huang_rhys_factor": null, "classical_barrier_to_nonradiative_capture_eV": null, "emission_peak_if_radiative_eV": null, "emission_width_at_300_K_eV": null}}, "structure": {"cell": {"a": 7.791, "b": 7.897, "c": 5.558}, "sites": [["Al", "4e", 0, 0, 0.2418], ["Al", "4g", 0.1297, 0.3612, 0], ["Si", "4g", 0.2462, 0.7484, 0], ["O", "4g", 0.0773, 0.1371, 0], ["O", "4g", 0.1029, 0.5999, 0], ["O", "4g", 0.4247, 0.6376, 0], ["O", "8h", 0.2298, 0.8666, 0.2396]], "relaxed_in": "r²SCAN", "starting_structure": "a measured one from the Crystallography Open Database"}, "ground_state": {"method": "r²SCAN", "program": "our DFT code", "energy_above_hull_meV_per_atom": 0, "magnetic_order": "none"}, "notes_on_the_results": {"notes": ["Aligned by the mean electrostatic potential, HSE06's valence-band top lies 0.91 eV below r²SCAN's, and its conduction-band bottom 0.24 eV above r²SCAN's, whose gap is 5.68 eV with the supercell's settings. Unless it is said below, a deep level stays put while those edges move, so its depth changes by that edge's shift.", "The formation energies and levels are from single points in our DFT code with r²SCAN, at the same k-point, on the structures that VASP relaxed: the perfect cell's and the defect's at charges of +2, +1, 0, −1 and −2. The elements' energies are our DFT code's too, as the chemical potentials are. The structures, the spins, the orbitals that decide which states count and the relaxation that follows a capture are VASP's. So are r²SCAN's own gap and band edges above, and the energy by which the perfect crystal traps a carrier, which therefore compares only roughly with the energies here.", "At a charge of −2, it has 1 Si at 1.68 Å and 1 Al at 1.85 Å. At a charge of −1, with one unpaired electron and 69% of the atoms' spin on one O, it has 1 Si at 1.76 Å, 1 Al at 1.97 Å and 1 O at 2.08 Å. At a charge of 0, it has 1 O at 1.55 Å and 1 Si at 1.80 Å. At a charge of +1, with one unpaired electron and 76% of the atoms' spin on one O, it has 1 O at 1.44 Å. At a charge of +2, it has 2 O at 1.47 to 1.50 Å.", "From its element at 0 K, whatever else that would form, it costs 1.10 eV less.", "At a charge of −2 the defect can capture a hole from the valence-band top, which frees 3.89 eV. The energy that the atoms then give to phonons is too sensitive to the small forces that were left on the initial structure, so it isn't given, and nor is what follows from it. Any error in HSE06's gap passes into these energies. The hole is taken from its band's edge, though by this method it first traps itself in this crystal, by 1.17 eV, which would lower the zero-phonon line by as much.", "That near the valence-band top, and at so high a charge, (+2/+1) may not lie in the gap at all, given the error of the correction for the cell's size.", "O₂ is taken as no richer than at 1000 K and 1 bar, and all else is at 0 K. With the Fermi level less than 2.02 eV below the conduction-band bottom its energy is below zero, so it would form until it had pushed the Fermi level back.", "The level (+2/+1) lies inside r²SCAN's own valence band, and would leave the gap if it moved with that edge to HSE06's. By this method, the last hole at a charge of +2 and +1 is bound hardly more deeply, if at all, than one that traps itself in the perfect crystal, which gains 1.17 eV with its self-interaction avoided. So it may belong or pass to the host, and those charges may not be stable. Each charge's spin was chosen at a k-point that splits degenerate levels, and in PBEsol unless another came close there, so a higher one may be the true one. Only its likeliest places were calculated, so a lower one may have been missed. Only the nearest neighbours are listed, so longer bonds may be left out. HSE06 often makes so wide a gap too narrow, by a few tenths of an eV or, in the widest, by over 2 eV, so levels may lie further from one edge or both than is given, and one just inside the true gap may be missed. The edges' error also passes into the formation energies of charged states, and of those with a shallow or localised carrier.", "Another form of this crystal is 2 meV per atom lower, so this one may be unstable to a distortion that this supercell can't hold."]}, "run_times": {"this_property": ["Our DFT code, r²SCAN single point, 7 runs: from 11 s (32 atoms, 24 k-points) to 46 s (65 atoms, 1 k-point, spin-polarised, charged cell) on 4 vCPUs, summing to 3.4 min.", "Our DFT code, HSE06 single point (32 atoms, 16 k-points): 43 s on 16 vCPUs (AMD EPYC).", "Our DFT code, r²SCAN single point with band energies (32 atoms, 54 k-points, bands at 4 k-points): 16 s on 4 vCPUs (AMD EPYC).", "Our DFT code, r²SCAN DFPT Γ-point phonons, permittivity and Born charges with their ground state (32 atoms, 24 k-points, further k-points of its own for the field's response): 50 s on 16 vCPUs (AMD EPYC).", "pydefect, finite-size charge corrections, 19 runs: 1 to 3 s each on 4 vCPUs, summing to 45 s.", "Its runs, timed or not, include those on the perfect crystal, and any on an element, but not those behind its hull of competing phases."]}}